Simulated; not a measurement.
{"formula": "AcAg2BS4", "space_group": "I222", "property": "Bader charges", "method": {"name": "r²SCAN, with Bader's analysis of the density", "program": "our DFT code", "known_error": "In our tests on over 100 crystals, our DFT code's and VASP's mean charges of an element differed by 0.01 e in the median, and by about 0.3 e at most, in perchlorates, where our DFT code's match a calculation with all the electrons."}, "notes": ["A Bader charge is not an oxidation state: in a salt it's usually smaller, and in an alloy it also counts how the atoms share the space.", "Our own script averages the atoms' charges, and gives any maximum of the density on a bond between two like atoms of a non-metal or metalloid to those atoms.", "The values leave out spin–orbit coupling.", "The remaining notes are on the crystal's structure and ground state.", "r²SCAN puts Cu's and Ag's filled d levels too high, so such a compound's gap is typically 0.6 to 1.1 eV too narrow, and can close."], "structure": {"cell": {"a": 6.583, "b": 6.592, "c": 7.433}, "sites": [["Ag", "4i", 0, 0, 0.2382], ["Ac", "2b", 0.5, 0, 0], ["B", "2d", 0, 0.5, 0], ["S", "8k", 0.1742, 0.3272, 0.1436]], "relaxed_in": "r²SCAN", "starting_structure": "a calculated one from the Alexandria database"}, "values": {"mean_charges_e": {"Ag": 0.35, "Ac": 2.11, "B": 1.62, "S": -1.11}, "mean_basin_volumes_Å3": {"Ag": 19.8, "Ac": 24.1, "B": 3.8, "S": 23.4}}, "ground_state": {"method": "r²SCAN", "program": "our DFT code", "energy_above_hull_meV_per_atom": 22, "magnetic_order": "none"}, "run_times": {"this_property": ["Our DFT code, r²SCAN single point with Bader charges (8 atoms, 256 k-points): 37 s on 4 vCPUs (Intel Xeon)."]}}